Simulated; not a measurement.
{"formula": "Cu2V2O7", "space_group": "P-1", "property": "surface energy and band edges", "of": {"face": "(1 -1 0)", "termination": "Cu2O, with 3 O at 0.23 Å beneath it as cut"}, "method": {"name": "r²SCAN on a slab", "program": "dft", "known_error": "Magnets with a gap are untested, and on ten faces of other crystals ionisation energies were on average 0.8 eV too low in r²SCAN and 0.4 eV off in HSE06, and up to 1.7 and 1.1 too low."}, "notes": ["The slab was started in the crystal's magnetic order, and no other was tried at the face.", "The moments are sizes, for each element's outermost atoms, however deep those lie. Each is within a sphere whose radius is about 0.4 of its atom's shortest bond, so a change in that bond at the face changes the value by that alone.", "The slab's atoms weren't shaken in DFT, so any distortion that orders the orbitals at the face may have been missed. In our tests with a U on six faces whose ions have a choice of orbitals, shaking lowered two surface energies, by 12 and 23%.", "The slab is bare and stoichiometric. A learned potential (PET-OMat) chose its cut and starting positions, from which r²SCAN relaxed it, with its middle held. A reconstruction may have been missed.", "The remaining notes are on the crystal's structure and ground state.", "A real form can lie above another if it is made at high pressure or temperature. DFT can also misrank two forms, as r²SCAN puts rutile above anatase, and hcp Co above bcc.", "r²SCAN can choose the wrong magnetic order, or give one to a crystal that really has none."], "caution": "Some of these results are doubtful; see the notes after them.", "structure": {"cell": {"a": 5.048, "b": 5.821, "c": 9.402, "alpha": 99.44, "beta": 97.53, "gamma": 97.27}, "sites": [["Cu", "2i", 0.2177, 0.3502, 0.4957], ["Cu", "2i", 0.2317, 0.3524, 0.9886], ["V", "2i", 0.2117, 0.7628, 0.802], ["V", "2i", 0.3342, 0.8317, 0.2818], ["O", "2i", 0.0558, 0.189, 0.1187], ["O", "2i", 0.0848, 0.6786, 0.1496], ["O", "2i", 0.1141, 0.6198, 0.6221], ["O", "2i", 0.2275, 0.044, 0.3914], ["O", "2i", 0.3995, 0.0427, 0.8083], ["O", "2i", 0.41, 0.5986, 0.8963], ["O", "2i", 0.4534, 0.6354, 0.38]], "relaxed_in": "r²SCAN", "starting_structure": "a measured one from the Crystallography Open Database", "slab": {"atoms": 110, "thickness_A": 20.2, "surface_cell": {"a": 7.21, "b": 9.4, "gamma": 103.0}}}, "values": {"surface_energy_J_per_m2": 0.45, "ionisation_energy_eV": 7.31, "electron_affinity_eV": 6.04, "gap_at_face_eV": 1.27, "tensile_surface_stress_averaged_over_directions_N_per_m": -0.7, "outer_atoms_move_out_from_slab_middle_A": {"O": -0.06, "Cu": {"least": -0.7, "greatest": -0.46}}, "moment_within_spheres_of_topmost_atoms_μB": {"Cu": 0.61}, "their_moment_within_spheres_in_the_crystal_μB": {"Cu": 0.66}}, "ground_state": {"method": "r²SCAN", "program": "dft", "energy_above_hull_meV_per_atom": 6, "magnetic_order": "antiferromagnetic"}, "notes_on_the_results": {"notes": ["Relaxing forms new Cu–O bonds of 1.85 Å in place of severed ones.", "It moves Cu atoms by up to 1.6 Å, so the values are of a face that has rearranged, and may no longer end as it was cut.", "A calculation of the band edges in HSE06 failed.", "The cut breaks 9.1 Cu–O (1.88 to 1.94 Å) bonds per nm², besides 3.0 Cu–O (2.57 Å) contacts, for the two new faces together.", "The remaining notes are on the crystal's structure and ground state.", "The crystal lies 6 meV per atom above another structure of this formula, a measured one (COD 9009357) in space group C2/c.", "Without a U, the gap in r²SCAN of a compound with moments on an open d shell can be several times too narrow."]}, "run_times": {"this_property": ["The learned potential PET-OMat, first guess at the structure, which DFT may not use (22 atoms): 12 s on 4 vCPUs (AMD EPYC).", "The learned potential PET-OMat, screening and relaxations of candidate slabs, 4 runs: from 2.5 min (at most 96 atoms, 1 face) to 9.6 min (at most 96 atoms, 15 faces) on 16 vCPUs, summing to 20 min.", "r²SCAN relaxation in a fixed cell, 8 runs (spin-polarised, cell with vacuum): from 66 s (44 atoms, 12 k-points, 6 steps) to 4.1 min (110 atoms, 6 k-points, 7 steps) on 16 vCPUs (AMD EPYC), summing to 15 min.", "r²SCAN single point, 15 runs (spin-polarised): from 22 s (22 atoms, 54 k-points) to 2.9 min (110 atoms, 9 k-points, cell with vacuum) on 16 vCPUs (AMD EPYC), summing to 18 min.", "r²SCAN single point with band energies, 5 runs (spin-polarised): from 16 s (22 atoms, 32 k-points, bands at 1 k-point) to 5.6 min (110 atoms, 9 k-points, bands at 17 k-points, cell with vacuum) on 16 vCPUs (AMD EPYC), summing to 18 min.", "HSE06 single point with band energies (22 atoms, 32 k-points, bands at 3 k-points, spin-polarised): 2.0 min on 16 vCPUs (AMD EPYC).", "HSE06 single point, unfinished (66 atoms, 4 k-points, spin-polarised, cell with vacuum): 5.0 h on 16 vCPUs (AMD EPYC).", "HSE06 single point, 3 runs (44 atoms, spin-polarised, cell with vacuum): from 35 min (6 k-points) to 44 min (12 k-points) on 16 vCPUs (AMD EPYC), summing to 2.0 h.", "Together these used 132 vCPU-hours.", "These runs were for 4 cuts of its faces together."]}}